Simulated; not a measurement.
{"formula": "BaTi8O16", "space_group": "P-1", "property": "electric field gradients and quadrupole couplings", "method": {"name": "r²SCAN+U (U = 1.4 eV on Ti)", "program": "dft", "known_error": "In our tests on 74 crystals, none a known magnet or with a U, 83 quadrupole couplings lay typically 10% from the measured ones, but small ones can be far off, and in four salts with nearly degenerate d orbitals Fe's Mössbauer splittings were mostly 1.6 to 3 times too large."}, "notes": ["The gradients are for atoms at rest. Vzz is the tensor's principal value of largest size. A coupling is the size of eQVzz/h, for the isotope's tabulated quadrupole moment Q (Stone, IAEA, INDC(NDS)-0833, 2021). A site's number counts its element's sites in the structure's order.", "The gradients are those of the magnetic state, whose order, uneven filling of the orbitals or slight distortion can give a site a gradient or an asymmetry that the structure's symmetry forbids. Where it makes a site's atoms differ, the largest is given. An NQR line leaves out the hyperfine field of that order, which would split it.", "The remaining notes are on the crystal's structure and ground state.", "r²SCAN+U can choose the wrong magnetic order, or give one to a crystal that really has none.", "A U can give moments to a compound with one d electron that really has none, as it does the metal SrVO₃, and VO₂, whose ions really pair."], "caution": "Some of these results are doubtful; see the notes after them.", "structure": {"cell": {"a": 5.961, "b": 7.241, "c": 7.427, "alpha": 89.74, "beta": 78.45, "gamma": 78.26}, "sites": [["Ba", "1a", 0, 0, 0], ["Ti", "2i", 0.0716, 0.5082, 0.1797], ["Ti", "2i", 0.17, 0.808, 0.5109], ["Ti", "2i", 0.3415, 0.1812, 0.4618], ["Ti", "2i", 0.4178, 0.4886, 0.8203], ["O", "2i", 0.0258, 0.2996, 0.6168], ["O", "2i", 0.1482, 0.0382, 0.3587], ["O", "2i", 0.1517, 0.6478, 0.7161], ["O", "2i", 0.1612, 0.3508, 0.9505], ["O", "2i", 0.3135, 0.6408, 0.0531], ["O", "2i", 0.3288, 0.3662, 0.2882], ["O", "2i", 0.3478, 0.9585, 0.6391], ["O", "2i", 0.4812, 0.6964, 0.3904]], "relaxed_in": "r²SCAN+U (U = 1.4 eV on Ti)", "starting_structure": "a calculated one from the Alexandria database"}, "values": {"sites": {"Ba": {"Vzz_1e21_V_per_m2": 7.25, "asymmetry": 0.91, "isotope": "137Ba", "quadrupole_coupling_size_MHz": 41.3, "highest_NQR_line_MHz": 23.4}, "Ti1": {"Vzz_1e21_V_per_m2": 1.3, "asymmetry": 0.43, "Vzz_axis": "towards a neighbouring O", "isotope": "49Ti", "quadrupole_coupling_size_MHz": 7.78, "highest_NQR_line_MHz": 1.64}, "Ti2": {"Vzz_1e21_V_per_m2": 2.66, "asymmetry": 0.3, "Vzz_axis": "at 52° to its shortest bond (to O)", "isotope": "49Ti", "quadrupole_coupling_size_MHz": 15.9, "highest_NQR_line_MHz": 3.37}, "Ti3": {"Vzz_1e21_V_per_m2": 2.65, "asymmetry": 0.25, "Vzz_axis": "at 81° to its shortest bond (to O)", "isotope": "49Ti", "quadrupole_coupling_size_MHz": 15.8, "highest_NQR_line_MHz": 3.37}, "Ti4": {"Vzz_1e21_V_per_m2": 3.43, "asymmetry": 0.23, "Vzz_axis": "at 20° to its shortest bond (to O)", "isotope": "49Ti", "quadrupole_coupling_size_MHz": 20.5, "highest_NQR_line_MHz": 4.37}, "O1": {"Vzz_1e21_V_per_m2": -2.5, "asymmetry": 0.5, "isotope": "17O", "quadrupole_coupling_size_MHz": 1.55, "highest_NQR_line_MHz": 0.445}, "O2": {"Vzz_1e21_V_per_m2": -0.71, "asymmetry": 0.87, "isotope": "17O", "quadrupole_coupling_size_MHz": 0.438, "highest_NQR_line_MHz": 0.118}, "O3": {"Vzz_1e21_V_per_m2": 1.98, "asymmetry": 0.7, "isotope": "17O", "quadrupole_coupling_size_MHz": 1.23, "highest_NQR_line_MHz": 0.341}, "O4": {"Vzz_1e21_V_per_m2": 0.47, "asymmetry": 0.94, "isotope": "17O", "quadrupole_coupling_size_MHz": 0.293, "highest_NQR_line_MHz": 0.078}, "O5": {"Vzz_1e21_V_per_m2": 0.57, "asymmetry": 0.3, "isotope": "17O", "quadrupole_coupling_size_MHz": 0.353, "highest_NQR_line_MHz": 0.104}, "O6": {"Vzz_1e21_V_per_m2": -1.41, "asymmetry": 0.72, "isotope": "17O", "quadrupole_coupling_size_MHz": 0.87, "highest_NQR_line_MHz": 0.241}, "O7": {"Vzz_1e21_V_per_m2": -0.67, "asymmetry": 0.98, "isotope": "17O", "quadrupole_coupling_size_MHz": 0.413, "highest_NQR_line_MHz": 0.11}, "O8": {"Vzz_1e21_V_per_m2": -2.29, "asymmetry": 0.37, "isotope": "17O", "quadrupole_coupling_size_MHz": 1.42, "highest_NQR_line_MHz": 0.415}}}, "ground_state": {"method": "r²SCAN+U", "program": "dft", "energy_above_hull_meV_per_atom": 3, "magnetic_order": "antiferromagnetic"}, "notes_on_the_results": {"notes": ["Where the asymmetry is near 1, Vzz's sign and axis say little.", "The remaining notes are on the crystal's structure and ground state.", "The electrons with a U may settle in several states, and this is the lowest that a search found in this cell."]}, "run_times": {"this_property": ["r²SCAN+U single point with electric field gradients (50 atoms, 72 k-points, spin-polarised): 71 s on 16 vCPUs (AMD EPYC)."]}}